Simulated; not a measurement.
{"series": "The ions of Al(iBu)Clₙ, in the gas", "what_changes": "the number of Cl ligands, n", "about": "These values are gathered from the members' own records, and the series may have further members that aren't given here. A pair of members is compared in the methods that have both. The methods disagree on it if two put it in opposite orders, each by more than any stated margin, and it's otherwise too close to tell if one is within that margin. Signs are counted likewise. A percentage is null where the mean size is within the margin. Agreement between methods doesn't show that they're right.", "quantities": [{"quantity": "the vertical ionisation energy, in eV", "methods_and_checks": ["Single points in PySCF, in a triple-zeta basis with diffuse functions (quadruple zeta for CCSD(T)), on ωB97X-D3(BJ) structures, with a shared spin–orbit shift and, unless the value is vertical, zero-point energy. A member may never have been made. The check that follows covers only the members that are marked as within it. On 58 measured vertical ionisation energies of main-group molecules (all closed-shell, and mostly halides, hydrides and organics), ωB97M-V is off by a mean of 0.14 eV (1.3%), which passes the limit of 3% that was set beforehand, as do its trends."], "members": [{"member": "Al(iBu)", "note": "It's within the check.", "ωB97M-V": 7.32, "PBE0-D3(BJ)": 7.2, "r²SCAN-D4": 7.12, "B2GP-PLYP-D3(BJ)": 7.27, "CCSD(T)": 7.46}, {"member": "Al(iBu)Cl2", "note": "It's within the check.", "ωB97M-V": 10.25, "PBE0-D3(BJ)": 9.97, "r²SCAN-D4": 9.75, "B2GP-PLYP-D3(BJ)": 10.19, "CCSD(T)": 10.32}], "agreement": {"margin": 0.05, "all methods": {"on_each_member's_sign": {"agree": 2, "disagree": 0}, "on_each_pair's_order": {"agree": 1, "disagree": 0}}, "PBE0-D3(BJ) against ωB97M-V": {"on_each_member's_sign": {"agree": 2, "disagree": 0}, "on_each_pair's_order": {"agree": 1, "disagree": 0}, "mean_difference": -0.2, "mean_absolute_difference_as_percent_of_the_mean_size": 2.3, "mean_absolute_difference_in_changes_between_members_as_percent_of_their_mean_size": 5.5}, "r²SCAN-D4 against ωB97M-V": {"on_each_member's_sign": {"agree": 2, "disagree": 0}, "on_each_pair's_order": {"agree": 1, "disagree": 0}, "mean_difference": -0.35, "mean_absolute_difference_as_percent_of_the_mean_size": 4.0, "mean_absolute_difference_in_changes_between_members_as_percent_of_their_mean_size": 10.2}, "B2GP-PLYP-D3(BJ) against ωB97M-V": {"on_each_member's_sign": {"agree": 2, "disagree": 0}, "on_each_pair's_order": {"agree": 1, "disagree": 0}, "mean_difference": -0.055, "mean_absolute_difference_as_percent_of_the_mean_size": 0.6, "mean_absolute_difference_in_changes_between_members_as_percent_of_their_mean_size": 0.3}, "CCSD(T) against ωB97M-V": {"on_each_member's_sign": {"agree": 2, "disagree": 0}, "on_each_pair's_order": {"agree": 1, "disagree": 0}, "mean_difference": 0.105, "mean_absolute_difference_as_percent_of_the_mean_size": 1.2, "mean_absolute_difference_in_changes_between_members_as_percent_of_their_mean_size": 2.4}}}, {"quantity": "the adiabatic ionisation energy, in eV", "methods_and_checks": ["Single points in PySCF, in a triple-zeta basis with diffuse functions (quadruple zeta for CCSD(T)), on ωB97X-D3(BJ) structures, with a shared spin–orbit shift and, unless the value is vertical, zero-point energy. A member may never have been made. Each ion has the lowest form that any start reached. Other isomers weren't searched for, and may lie lower. The check that follows covers only the members that are marked as within it. On 34 measured adiabatic ionisation energies of main-group molecules (mostly small hydrides, halides and alkyls, and none of Ga, In, Sn or Zn), ωB97M-V is off by a mean of 0.16 eV (1.6%), which passes the limit of 3% that was set beforehand, as do its trends."], "members": [{"member": "Al(iBu)", "note": "It's within the check.", "ωB97M-V": 7.15, "PBE0-D3(BJ)": 7.02, "r²SCAN-D4": 6.95, "B2GP-PLYP-D3(BJ)": 7.13, "CCSD(T)": 7.31}, {"member": "Al(iBu)Cl2", "note": "It's within the check.", "ωB97M-V": 9.26, "PBE0-D3(BJ)": 9.07, "r²SCAN-D4": 8.97, "B2GP-PLYP-D3(BJ)": 9.26, "CCSD(T)": 9.35}], "agreement": {"margin": 0.05, "all methods": {"on_each_member's_sign": {"agree": 2, "disagree": 0}, "on_each_pair's_order": {"agree": 1, "disagree": 0}}, "PBE0-D3(BJ) against ωB97M-V": {"on_each_member's_sign": {"agree": 2, "disagree": 0}, "on_each_pair's_order": {"agree": 1, "disagree": 0}, "mean_difference": -0.16, "mean_absolute_difference_as_percent_of_the_mean_size": 2.0, "mean_absolute_difference_in_changes_between_members_as_percent_of_their_mean_size": 2.8}, "r²SCAN-D4 against ωB97M-V": {"on_each_member's_sign": {"agree": 2, "disagree": 0}, "on_each_pair's_order": {"agree": 1, "disagree": 0}, "mean_difference": -0.245, "mean_absolute_difference_as_percent_of_the_mean_size": 3.0, "mean_absolute_difference_in_changes_between_members_as_percent_of_their_mean_size": 4.3}, "B2GP-PLYP-D3(BJ) against ωB97M-V": {"on_each_member's_sign": {"agree": 2, "disagree": 0}, "on_each_pair's_order": {"agree": 1, "disagree": 0}, "mean_difference": -0.01, "mean_absolute_difference_as_percent_of_the_mean_size": 0.1, "mean_absolute_difference_in_changes_between_members_as_percent_of_their_mean_size": 0.9}, "CCSD(T) against ωB97M-V": {"on_each_member's_sign": {"agree": 2, "disagree": 0}, "on_each_pair's_order": {"agree": 1, "disagree": 0}, "mean_difference": 0.125, "mean_absolute_difference_as_percent_of_the_mean_size": 1.5, "mean_absolute_difference_in_changes_between_members_as_percent_of_their_mean_size": 3.3}}}, {"quantity": "the peak of the total cross section for ionisation by electrons, in Å²", "methods_and_checks": ["The binary-encounter-Bethe (BEB) model, on PySCF's Hartree–Fock orbitals with its threshold moved to DFT's ionisation energy, or on G₀W₀'s levels from ωB97X-D3(BJ). Both have core potentials beyond Ne. On 13 measured peak cross sections of main-group molecules (etchants, CO2 and halides of Si, Ga, Ge and Sn), BEB on Hartree–Fock's levels is off by a mean of 1.54 Å² (20.6%), and it misses the limits that were set beforehand (20% in values, 50% in their differences, and 85% of those with the right sign). On those 13, BEB on G₀W₀'s levels is off by 22.7%, and misses the limits too. On 7 more (alcohols, oxides of nitrogen and C2H2), which are too few to judge, the two are off by 12.5% and 20.6%, or 16.1% and 19.5% with a rough value for SiMe4."], "members": [{"member": "Al(iBu)", "BEB on Hartree–Fock's levels": 14.7, "BEB on G₀W₀'s levels": 16.0}, {"member": "Al(iBu)Cl2", "BEB on Hartree–Fock's levels": 19.0, "BEB on G₀W₀'s levels": 21.0}], "agreement": {"BEB on G₀W₀'s levels against BEB on Hartree–Fock's levels": {"on_each_member's_sign": {"agree": 2, "disagree": 0}, "on_each_pair's_order": {"agree": 1, "disagree": 0}, "mean_difference": 1.65, "mean_absolute_difference_as_percent_of_the_mean_size": 9.8, "mean_absolute_difference_in_changes_between_members_as_percent_of_their_mean_size": 16.3}}}, {"quantity": "the mean static electronic polarisability, in Å³", "methods_and_checks": ["ωB97M-V without its VV10 term, in PySCF, with all electrons in x2c-TZVPPall and diffuse functions. The polarisability is the electronic part alone, from the dipole in small static fields. The check that follows covers only the members that are marked as within it. On 16 measured polarisabilities (of hydrides, halides, three metallocenes and OsO4), ωB97M-V is off by a mean of 0.31 Å³ (3.6%), which passes the limit of 6% that was set beforehand, as do its trends."], "members": [{"member": "Al(iBu)", "ωB97M-V": 14.3}, {"member": "Al(iBu)Cl2", "ωB97M-V": 15.1}]}]}